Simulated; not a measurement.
{"series": "Core levels after adsorption of NH3 on Ru(0001)", "what_changes": "how the surface is ended", "about": "These values are gathered from the members' own records, and the series may have further members that aren't given here. A pair of members is compared in the methods that have both. The methods disagree on it if two put it in opposite orders, each by more than any stated margin, and it's otherwise too close to tell if one is within that margin. Signs are counted likewise. A percentage is null where the mean size is within the margin. Agreement between methods doesn't show that they're right.", "quantities": [{"quantity": "N 1s binding energy from the Fermi level, in eV", "methods_and_checks": ["Plane-wave PAW DFT in VASP 6.6.1, as the difference of total energies with and without a core hole, corrected on a surface for the hole's periodic images. Each functional takes the same structure, which r²SCAN+rVV10 in our DFT code relaxed, mostly from a learned potential's proposal. Each element's binding energies are tied to one measured line, so the functionals' agreement on their size shows little, and it's their changes between members that test them. The runs have a frozen core, and on our test molecules r²SCAN's 2p shifts of Al, Si, P and S were on average 6 to 7% larger than all-electron PySCF's, by up to 0.6 eV, and some metals' were off by as large a share or more. A small shift whose initial- and final-state parts nearly cancel can be off by a larger one. A member with unlike atoms of an element gives the sort that its note names. Unless the quantity names an element, that atom can be of another element from one member to the next, as the one that binds comes first. Outside metals each face has its own zero, its vacuum level, so a change of binding energy between faces includes that of their potentials, and spectra wouldn't show it as it stands. Members can differ in their site and coverage, and their own records have the known errors."], "members": [{"member": "bare Ru(0001)", "note": "1s of N in NH3, bonded to 3 H, and to Ru of the surface", "r²SCAN": 399.93, "RPBE": 399.91, "PBEsol": 399.86}, {"member": "Ru(0001), with a quarter layer of O in hcp hollows (2×2)", "note": "1s of N in NH3, bonded to 3 H, and to Ru of the surface", "r²SCAN": 400.11, "RPBE": 400.13, "PBEsol": 400.06}], "agreement": {"margin": 0.1, "all methods": {"on_each_member's_sign": {"agree": 2, "disagree": 0}, "on_each_pair's_order": {"agree": 1, "disagree": 0}}, "RPBE against r²SCAN": {"on_each_member's_sign": {"agree": 2, "disagree": 0}, "on_each_pair's_order": {"agree": 1, "disagree": 0}, "mean_difference": 0.0, "mean_absolute_difference_as_percent_of_the_mean_size": 0.0, "mean_absolute_difference_in_changes_between_members_as_percent_of_their_mean_size": 22.2}, "PBEsol against r²SCAN": {"on_each_member's_sign": {"agree": 2, "disagree": 0}, "on_each_pair's_order": {"agree": 1, "disagree": 0}, "mean_difference": -0.06, "mean_absolute_difference_as_percent_of_the_mean_size": 0.0, "mean_absolute_difference_in_changes_between_members_as_percent_of_their_mean_size": 11.1}}}, {"quantity": "shift from free NH3's N bonded to 3 H, in eV", "methods_and_checks": ["Plane-wave PAW DFT in VASP 6.6.1, as the difference of total energies with and without a core hole, corrected on a surface for the hole's periodic images. Each functional takes the same structure, which r²SCAN+rVV10 in our DFT code relaxed, mostly from a learned potential's proposal. Each element's binding energies are tied to one measured line, so the functionals' agreement on their size shows little, and it's their changes between members that test them. The runs have a frozen core, and on our test molecules r²SCAN's 2p shifts of Al, Si, P and S were on average 6 to 7% larger than all-electron PySCF's, by up to 0.6 eV, and some metals' were off by as large a share or more. A small shift whose initial- and final-state parts nearly cancel can be off by a larger one. A member with unlike atoms of an element gives the sort that its note names. Unless the quantity names an element, that atom can be of another element from one member to the next, as the one that binds comes first. Outside metals each face has its own zero, its vacuum level, so a change of binding energy between faces includes that of their potentials, and spectra wouldn't show it as it stands. Members can differ in their site and coverage, and their own records have the known errors."], "members": [{"member": "bare Ru(0001)", "note": "1s of N in NH3, bonded to 3 H, and to Ru of the surface; counted from free NH3's N bonded to 3 H", "r²SCAN": -0.54, "RPBE": -0.75, "PBEsol": -0.49}, {"member": "Ru(0001), with a quarter layer of O in hcp hollows (2×2)", "note": "1s of N in NH3, bonded to 3 H, and to Ru of the surface; counted from free NH3's N bonded to 3 H", "r²SCAN": -0.2, "RPBE": -0.37, "PBEsol": -0.16}], "agreement": {"margin": 0.1, "all methods": {"on_each_member's_sign": {"agree": 2, "disagree": 0}, "on_each_pair's_order": {"agree": 1, "disagree": 0}}, "RPBE against r²SCAN": {"on_each_member's_sign": {"agree": 2, "disagree": 0}, "on_each_pair's_order": {"agree": 1, "disagree": 0}, "mean_difference": -0.19, "mean_absolute_difference_as_percent_of_the_mean_size": 51.4, "mean_absolute_difference_in_changes_between_members_as_percent_of_their_mean_size": 11.8}, "PBEsol against r²SCAN": {"on_each_member's_sign": {"agree": 2, "disagree": 0}, "on_each_pair's_order": {"agree": 1, "disagree": 0}, "mean_difference": 0.045, "mean_absolute_difference_as_percent_of_the_mean_size": 12.2, "mean_absolute_difference_in_changes_between_members_as_percent_of_their_mean_size": 2.9}}}, {"quantity": "shift from the substrate's own line, of a surface atom that the species has changed, in eV", "methods_and_checks": ["Plane-wave PAW DFT in VASP 6.6.1, as the difference of total energies with and without a core hole, corrected on a surface for the hole's periodic images. Each functional takes the same structure, which r²SCAN+rVV10 in our DFT code relaxed, mostly from a learned potential's proposal. Each element's binding energies are tied to one measured line, so the functionals' agreement on their size shows little, and it's their changes between members that test them. The runs have a frozen core, and on our test molecules r²SCAN's 2p shifts of Al, Si, P and S were on average 6 to 7% larger than all-electron PySCF's, by up to 0.6 eV, and some metals' were off by as large a share or more. A small shift whose initial- and final-state parts nearly cancel can be off by a larger one. A member with unlike atoms of an element gives the sort that its note names. Unless the quantity names an element, that atom can be of another element from one member to the next, as the one that binds comes first. Outside metals each face has its own zero, its vacuum level, so a change of binding energy between faces includes that of their potentials, and spectra wouldn't show it as it stands. Members can differ in their site and coverage, and their own records have the known errors."], "members": [{"member": "bare Ru(0001)", "note": "3d5/2 of surface Ru bonded to 9 Ru, and to N of the species", "r²SCAN": -0.15, "RPBE": -0.15, "PBEsol": -0.13}, {"member": "Ru(0001), with a quarter layer of O in hcp hollows (2×2)", "note": "3d5/2 of surface Ru bonded to 9 Ru, and to N of the species", "r²SCAN": -0.27, "RPBE": -0.25, "PBEsol": -0.22}], "agreement": {"margin": 0.1, "all methods": {"on_each_member's_sign": {"agree": 2, "disagree": 0}, "on_each_pair's_order": {"agree": 0, "disagree": 0, "too_close_to_tell": 1}}, "RPBE against r²SCAN": {"on_each_member's_sign": {"agree": 2, "disagree": 0}, "on_each_pair's_order": {"agree": 0, "disagree": 0, "too_close_to_tell": 1}, "mean_difference": 0.01, "mean_absolute_difference_as_percent_of_the_mean_size": 4.8, "mean_absolute_difference_in_changes_between_members_as_percent_of_their_mean_size": 16.7}, "PBEsol against r²SCAN": {"on_each_member's_sign": {"agree": 2, "disagree": 0}, "on_each_pair's_order": {"agree": 0, "disagree": 0, "too_close_to_tell": 1}, "mean_difference": 0.035, "mean_absolute_difference_as_percent_of_the_mean_size": 16.7, "mean_absolute_difference_in_changes_between_members_as_percent_of_their_mean_size": 25.0}}}]}